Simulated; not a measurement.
{"formula": "Ca2NiSn3", "space_group": "Fmmm", "property": "optical response and colour of a metal", "method": {"name": "r²SCAN", "program": "dft", "known_error": "In our tests on 21 metals, its reflectance near 633 nm missed the measured one by 4 percentage points in the median, but by 19 to 28 in copper, TiN and AuAl₂, and in an earlier test by 38 in VN."}, "notes": ["The spectrum is that of independent particles, without local fields or spin–orbit coupling. The free electrons' damping isn't calculated, but taken as 0.1 eV. The transitions between bands are smeared by 0.1 eV, and their lifetimes, which would smooth peaks and dips, are left out.", "A reflectance is a flat surface's at normal incidence, and the colour is that of its mirror reflection in daylight. They and ε are means over polarisations. The film is free-standing and has that mean ε, and the sunlight is AM1.5G. The sphere is far smaller than the wavelength, and a value for a range is a mean over photon energy.", "The lowest plasmon is taken as the first energy at which ε₁ rises through zero with an ε₂ under 2, or under 5 if that zero is sharp. The strongest peak of energy loss can lie far higher. Over 8 eV ε₁ often grazes zero, so the plasmon can be many eV wide, and another zero could have counted. Its energy hasn't been tested against measurement."], "values": {"unscreened_plasma_energy_of_free_electrons_eV": 3.11, "least_unscreened_plasma_energy_over_polarisations_eV": 2.82, "polarisation_of_plasmon_and_onset": "along c", "lowest_plasmon_eV": 12.54, "interband_onset_eV": null, "reflectance_percent": {"450 nm": 44, "550 nm": 43, "633 nm": 48, "650 nm": 49}, "permittivity_at_633_nm": {"ε1": -0.03, "ε2": 17}, "interband_ε2": {"0.5 eV": 39, "0.75 eV": 25, "1 eV": 11, "1.25 eV": 13, "1.5 eV": 15, "2 eV": 16, "3 eV": 13, "5 eV": 7.1}, "plasmonic_quality_−ε1/ε2_at_633_nm": 0.0, "colour_CIELAB": {"L*": 73, "a*": 4, "b*": 0, "C*": 4}, "sunlight_absorbed_by_an_opaque_piece_percent": 52, "daylight_through_a_10_nm_film_percent": 31, "width_of_hyperbolic_range_eV": 0.0, "absorption_of_a_small_sphere_in_water_um2_per_um3": {"400 to 700 nm": 16, "700 to 1350 nm": 7.5}, "mean_interband_ε2_from_800_to_2500_nm": 18}, "structure": {"cell": {"a": 9.08, "b": 8.824, "c": 15.766}, "sites": [["Ca", "8f", 0.25, 0.25, 0.25], ["Ca", "8h", 0, 0.2463, 0], ["Ni", "8i", 0, 0, 0.3318], ["Sn", "8i", 0, 0, 0.1772], ["Sn", "16n", 0.2312, 0, 0.4113]], "relaxed_in": "r²SCAN", "starting_structure": "a guess, made by putting other elements into a known structure and scaling its cell"}, "ground_state": {"method": "r²SCAN", "program": "dft", "energy_above_hull_meV_per_atom": 107, "magnetic_order": "none"}, "notes_on_the_results": {"notes": ["The free electrons' plasma energy is 3.11 eV (3.2 along a, 2.8 along b and 3.3 along c). The plasmon is given for light polarised along c, where the crystal conducts best. That polarisation's ε₁ first rises through zero at 1.06 eV, but with an ε₂ of 11 that is too damped to count as a plasmon. The lowest zero that is sharp, or has little loss, is the plasmon at 12.54 eV.", "Up to 8 eV, the mean ε₂ of the transitions between bands has a local peak of 23 at 1.8 eV. For light polarised along c, the ε₂ of the transitions between bands is already over 1 at 0.3 eV, the lowest energy that is looked at, so no onset is given. A clear window, in which it stays under 1 just above the plasmon, is looked for only where the plasmon lies under 5 eV.", "At 633 nm, by axis, ε is −2.5 + 21i along a, 4.3 + 7.1i along b and −1.9 + 24i along c. Depending on the polarisation, it reflects 57% along a, 30% along b and 58% along c, a contrast of 28 points.", "Between 0.5 and 5 eV, a small sphere of it in water absorbs with its most prominent peak at 1.03 eV, where its cross-section for each volume is 9.3 μm² per μm³ and ε is 0.58 + 8.7i for the polarisation that absorbs most. By 5 eV that cross-section has risen further, to 65. The sphere's plasmon needs ε₁ near −3.5 and a small ε₂.", "From 2.59 eV to 6.12 eV, ε₁ is negative for one polarisation and positive for another, and that is the widest of several such stretches. But to count as hyperbolic it has to be larger in size than ε₂ in both, and no such range is 0.05 eV wide. Within that stretch it comes nearest at 4.37 eV, where ε is −4.8 + 8.5i along a, 3.6 + 6.3i along b and −4.9 + 8.6i along c."]}, "run_times": {"this_property": ["r²SCAN single point with independent-particle optics (12 atoms, 180 k-points, 198 bands, k·p interpolation between the k-points): 5.6 min on 4 vCPUs (Intel Xeon)."]}}